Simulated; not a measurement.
{"formula": "CoP3O9", "space_group": "Pccn", "property": "relaxed structure and formation energy", "method": {"name": "r²SCAN+U (U = 2.3 eV on Co)", "program": "dft", "known_error": "On oxides and halides with a U in our tests, it missed measured formation enthalpies by 0.03 eV per atom and volumes by 1% on average. Its competing phases and elements may have used any of our builds. Put on one zero, their energies agreed within 0.13 meV per atom in nine of ten, but about one magnetic run in fifty ended in another state."}, "notes": ["A learned potential took the relaxation's first steps, and DFT finished it. No distortion of lower symmetry was looked for, except any that an order of spins or orbitals brings, so the crystal may be unstable against one.", "The hull is built from a list of measured and predicted phases of these elements, in the same method. Most of those were relaxed by a learned potential and then loosely by DFT, which in a few left the potential's cell as it was.", "The energies of the metals with a U, and of O₂, F₂ and Cl₂, each have a shift that is fitted to measured formation enthalpies.", "A label such as P1 counts that element's sites, in the structure's order.", "The formation energy is relative to Co's fitted energy, black P (measured enthalpies usually start from red P or else from white P, which lies higher) and O₂'s fitted energy.", "The relaxed crystal is itself among the listed phases, one from the Materials Project.", "In our tests on oxides, the gap in r²SCAN with a U missed measured ones by 0.5 eV on average, and was about as often too wide as too narrow.", "r²SCAN+U can choose the wrong magnetic order, or give one to a crystal that really has none."], "caution": "Some of these results are doubtful; see the notes after them.", "structure": {"cell": {"a": 6.311, "b": 10.652, "c": 9.693}, "sites": [["Co", "4a", 0, 0, 0], ["P", "4c", 0.25, 0.25, 0.0727], ["P", "8e", 0.1393, 0.6321, 0.7941], ["O", "4d", 0.25, 0.75, 0.2207], ["O", "8e", 0.0892, 0.1911, 0.6767], ["O", "8e", 0.1116, 0.5298, 0.6914], ["O", "8e", 0.1532, 0.1506, 0.9842], ["O", "8e", 0.2468, 0.6006, 0.9264]], "relaxed_in": "r²SCAN+U (U = 2.3 eV on Co)", "before_relaxation": {"source": "a calculated one from the Materials Project", "space_group": "Pccn", "cell": {"a": 6.352, "b": 10.806, "c": 9.958}, "sites": [["Co", "4a", 0, 0, 0], ["P", "4c", 0.25, 0.25, 0.0819], ["P", "8e", 0.1387, 0.632, 0.7892], ["O", "4d", 0.25, 0.75, 0.2197], ["O", "8e", 0.0915, 0.1901, 0.6848], ["O", "8e", 0.1128, 0.5332, 0.6851], ["O", "8e", 0.1496, 0.1519, 0.9955], ["O", "8e", 0.2421, 0.5969, 0.9195]]}}, "values": {"formation_energy_eV_per_atom": -2.153, "energy_above_hull_meV_per_atom": 0, "band_gap_eV": 1.91, "gap_is_direct": true, "least_direct_gap_eV": 1.91, "density_g_per_cm3": 3.02, "volume_Å3_per_atom": 12.53, "magnetic_order": "antiferromagnetic", "kind_of_order_is_decided_in_this_method": false, "net_moment_μB_per_formula_unit": 0.0, "dimensions_of_bonding": 3, "is_polar": false, "nearest_neighbours_Å": {"P–O": 1.49, "Co–O": 1.88}, "neighbours": {"Co": "6 O (2 at 1.88, 2 at 2.01 and 2 at 2.05 Å) [CoO₆ octahedron]", "P1 and P2": "4 O at 1.49 to 1.60 Å", "O1 and O2": "2 P at 1.56 to 1.60 Å (127 to 149° apart)", "O3, O4 and O5": "1 P at 1.49 Å and 1 Co at 1.88 to 2.05 Å (P–O–Co 140 to 141°)"}, "lowest_mixture_of_other_formulas": [{"formula": "CoP4O11", "space_group": "P2_1/c", "share_of_atoms": 0.615, "formation_energy_eV_per_atom": -2.236, "structure_is_from": "the Materials Project"}, {"formula": "CoP2O6", "space_group": "C2/c", "share_of_atoms": 0.346, "formation_energy_eV_per_atom": -2.231, "structure_is_from": "the Materials Project"}, {"formula": "O2", "share_of_atoms": 0.038}], "energy_above_that_mixture_meV_per_atom": -5}, "notes_on_the_results": {"notes": ["Through its 6 O, Co shares corners with 6 P. Through its 4 O, each P shares corners with 2 Co and 2 P (P–O–P 127 to 149°).", "Another structure of this formula, one from the Materials Project in space group Pbcm, lies 1 meV per atom below the crystal, which counts as a tie, and its volume is about 17% larger.", "Occupations of the d shells' natural orbitals, out of 1 for each spin, with U = 2.3 eV on Co: Co, majority 1.00 × 3, 0.99 × 2 and minority 1.00, 0.34, 0.19, 0.14, 0.10.", "The electrons with a U may settle in several states, and this is the lowest that a search found in this cell.", "The band gap is direct, at the zone-boundary point k = (0.5, 0, 0). Here k is in the reciprocal axes of the conventional cell."]}, "run_times": {"relaxation_and_ground_state": ["The learned potential PET-OMat, first guess at the structure, which DFT may not use (52 atoms): 9 s on 4 vCPUs (Intel Xeon).", "r²SCAN+U single point, 22 runs: from 8 s (52 atoms, 12 k-points, spin-polarised, light settings) to 63 s (104 atoms, 8 k-points, spin-polarised, light settings) on 16 vCPUs, summing to 11 min.", "r²SCAN+U single point (52 atoms, 16 k-points, light settings): 32 s on 4 vCPUs (AMD EPYC).", "r²SCAN+U search for the lowest filling of the orbitals, 3 runs (52 atoms, 4 k-points, spin-polarised, light settings): 54 s to 8.0 min each on 4 vCPUs (AMD EPYC), summing to 17 min.", "r²SCAN+U relaxation, 3 runs (52 atoms): from 19 s (16 k-points, 7 steps) to 81 s (16 k-points, spin-polarised, 8 steps) on 16 vCPUs, summing to 2.5 min.", "r²SCAN+U single point with band energies, 2 runs (52 atoms, 60 k-points, spin-polarised): 40 s (bands at 37 k-points) and 56 s (bands at 68 k-points) on 16 vCPUs (AMD EPYC).", "Together these used 5.1 vCPU-hours."]}}